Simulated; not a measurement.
{"formula": "La2Pd6Si3", "space_group": "P-62m", "property": "electric field gradients and quadrupole couplings", "method": {"name": "r²SCAN", "program": "dft", "known_error": "In our tests on 74 crystals, 83 quadrupole couplings of various elements lay typically 10% from the measured ones, and within 25% four times in five, though small ones can be far off."}, "caution": "Some of these results are doubtful; see the notes after them.", "structure": {"cell": {"a": 7.373, "c": 4.371}, "sites": [["La", "2c", "1/3", "2/3", 0], ["Pd", "3f", 0.2112, 0, 0], ["Pd", "3g", 0.6897, 0, 0.5], ["Si", "3g", 0.357, 0, 0.5]], "relaxed_in": "r²SCAN", "starting_structure": "a calculated one from the Alexandria database"}, "values": {"sites": null}, "ground_state": {"method": "r²SCAN", "program": "dft", "energy_above_hull_meV_per_atom": 57, "magnetic_order": "none"}, "notes_on_the_results": {"notes": ["The gradients are for atoms at rest. Vzz is the tensor's principal value of largest size, in 10²¹ V/m², and η its asymmetry. C_Q is the size of eQVzz/h, for ¹³⁹La, which has spin 7/2 and Q = +206 mb (Stone, IAEA, INDC(NDS)-0833, 2021). A site's number counts its element's sites in the structure's order. None is given as a value, since a gradient at La didn't settle.", "The gradient at La didn't settle, since its Vzz of about −0.15 changes by 0.11 on a coarser mesh of k-points.", "Vzz at other sites: Pd1 −8.41, Pd2 +0.94, Si −0.71 (with η = 0.89, so of unsure sign).", "At another element's site that isn't called unsure, a coarser mesh of k-points may change the gradient by up to a quarter, or by 0.04 × 10²¹ V/m² where it is small."]}, "run_times": {"this_property": ["r²SCAN single point with electric field gradients (11 atoms, 1,215 k-points): 14 s on 16 vCPUs (AMD EPYC).", "r²SCAN single point with electric field gradients (11 atoms, 539 k-points): 29 s on 4 vCPUs (AMD EPYC).", "Together these used 5.7 vCPU-minutes."]}}